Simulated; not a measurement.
{"formula": "Ca2AuP2", "space_group": "C2/m", "property": "relaxed structure and formation energy", "method": {"name": "r²SCAN", "program": "our DFT code", "known_error": "On compounds other than oxides and halides in our tests, it missed measured formation enthalpies by 0.06 eV per atom and volumes by 1.6% on average. Its competing phases and elements may have used any of our builds. Put on one zero, their energies agreed within 0.13 meV per atom in nine of ten, but about one magnetic run in fifty ended in another state."}, "notes": ["A learned potential took the relaxation's first steps, and DFT finished it. No distortion of lower symmetry was looked for, except any that an order of spins or orbitals brings, so the crystal may be unstable against one.", "The values with spin–orbit coupling rest on a further run, with no atom moved. All the others leave it out. In our tests on six compounds, our DFT code and VASP differed by 0.01 eV per atom on average in the coupling's effect on the formation energy.", "The hull is built from a list of measured and predicted phases of these elements, in the same method. Most of those were relaxed by a learned potential and then loosely by DFT, which in a few left the potential's cell as it was.", "In our tests the cohesive energies of 22 transition metals missed by 0.4 eV per atom on average, and a compound carries its elements' errors in proportion.", "The states at the Fermi level are averaged over about 0.1 eV.", "A label such as Ca1 counts that element's sites, in the structure's order.", "The formation energy is relative to fcc Ca, fcc Au and black P (measured enthalpies usually start from red P or else from white P, which lies higher).", "Our list of phases has no other structure of this formula, so none was compared."], "structure": {"cell": {"a": 11.006, "b": 4.193, "c": 10.216, "beta": 112.18}, "sites": [["Ca", "4i", 0.0919, 0, 0.4091], ["Ca", "4i", 0.2971, 0, 0.8444], ["Au", "4i", 0.4291, 0, 0.1821], ["P", "4i", 0.052, 0, 0.9257], ["P", "4i", 0.3324, 0, 0.3645]], "relaxed_in": "r²SCAN", "before_relaxation": {"source": "a calculated one from the Alexandria database", "space_group": "C2/m", "cell": {"a": 11.104, "b": 4.213, "c": 10.249, "beta": 112.34}, "sites": [["Ca", "4i", 0.0935, 0, 0.4099], ["Ca", "4i", 0.2972, 0, 0.8437], ["Au", "4i", 0.4286, 0, 0.1836], ["P", "4i", 0.0528, 0, 0.9271], ["P", "4i", 0.3321, 0, 0.3656]]}}, "values": {"formation_energy_eV_per_atom": -1.036, "energy_above_hull_meV_per_atom": 85, "cohesive_energy_eV_per_atom": 3.91, "band_gap_eV": 0.0, "states_at_fermi_level_per_eV_per_atom": 0.08, "unenhanced_sommerfeld_coefficient_mJ_per_K2_per_mol_of_atoms": 0.19, "density_g_per_cm3": 5.16, "volume_Å3_per_atom": 21.83, "magnetic_order": "none", "formation_energy_with_spin_orbit_eV_per_atom": -1.047, "band_gap_with_spin_orbit_eV": 0.0, "states_at_fermi_level_with_spin_orbit_per_eV_per_atom": 0.08, "dimensions_of_bonding": 3, "is_polar": false, "nearest_neighbours_Å": {"P–P": 2.22, "Au–P": 2.41, "Ca–P": 2.85}, "neighbours": {"Ca1": "6 P at 2.85 to 3.43 Å, 2 Au at 3.14 Å and 1 Ca at 3.22 Å [CaP₆ trigonal prism]", "Ca2": "7 P at 2.95 to 3.35 Å and 4 Au (1 at 3.13, 2 at 3.19 and 1 at 3.20 Å)", "Au": "3 P (2 at 2.41 and 1 at 2.47 Å) and 6 Ca at 3.13 to 3.20 Å [AuP₃ trigonal plane]", "P1": "1 P at 2.22 Å, 2 Au at 2.41 Å and 6 Ca at 3.11 to 3.35 Å", "P2": "1 Au at 2.47 Å and 7 Ca (5 at 2.85 to 3.00 and 2 at 3.43 Å)"}, "lowest_mixture_of_other_formulas": [{"formula": "CaAuP", "space_group": "P6_3/mmc", "share_of_atoms": 0.6, "formation_energy_eV_per_atom": -1.014, "structure_is_from": "the Materials Project"}, {"formula": "CaP", "space_group": "P-62m", "share_of_atoms": 0.4, "formation_energy_eV_per_atom": -1.283, "structure_is_from": "the Materials Project"}], "energy_above_that_mixture_meV_per_atom": 85}, "notes_on_the_results": {"notes": ["Through its 6 P, Ca1 shares faces with 2 Ca, edges with 9 Ca and 2 Au, and corners with 10 Ca (Ca–P–Ca 133 to 167°) and 3 Au. Through its 7 P, Ca2 shares faces with 4 Ca, edges with 7 Ca and 4 Au, and corners with 10 Ca and 4 Au. Through its 3 P, Au shares edges with 6 Ca, and corners with 7 Ca and 2 Au (Au–P–Au 121°).", "No moments survive from a start with parallel spins.", "It has no gap, as the valence and conduction bands overlap, by at least 0.37 eV.", "With spin–orbit coupling it has no gap, as the valence and conduction bands overlap by at least 0.26 eV. Without it there is none, as they overlap by at least 0.37 eV. The two overlaps come from different k-points, so a change in them needn't all be the coupling's."]}, "run_times": {"relaxation_and_ground_state": ["The learned potential PET-MAD, first guess at the structure, which DFT may not use (10 atoms): 18 s on 4 vCPUs (AMD EPYC).", "Our DFT code, r²SCAN single point, 2 runs (10 atoms): 16 s (48 k-points, spin-polarised) and 17 s (180 k-points, light settings) on 4 vCPUs (Intel Xeon).", "Our DFT code, r²SCAN single point, 2 runs (10 atoms): 6 s (180 k-points, spin-polarised, light settings) and 7 s (480 k-points) on 16 vCPUs (AMD EPYC).", "Our DFT code, r²SCAN relaxation (10 atoms, 200 k-points, 6 steps): 9 s on 16 vCPUs (AMD EPYC).", "Our DFT code, r²SCAN single point with band energies, 2 runs (10 atoms, 240 k-points): 11 s (bands at 18 k-points) and 13 s (bands at 282 k-points) on 16 vCPUs.", "Our DFT code, r²SCAN single point with density of states (10 atoms, 98 k-points, 784-point k-mesh for the density of states): 8 s on 16 vCPUs (AMD EPYC).", "Our DFT code, r²SCAN+SOC single point with density of states (10 atoms, 98 k-points, 784-point k-mesh for the density of states): 31 s on 16 vCPUs (AMD EPYC).", "Our DFT code, r²SCAN+SOC single point with band energies (10 atoms, 98 k-points, bands at 11 k-points): 9 s on 16 vCPUs (AMD EPYC).", "Together these used 28 vCPU-minutes."]}}